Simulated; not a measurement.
{"formula": "Mn3Rh", "space_group": "Pm-3m", "property": "Bader charges", "method": {"name": "r²SCAN, with Bader's analysis of the density", "program": "our DFT code", "known_error": "In our tests on over 100 crystals, our DFT code's and VASP's mean charges of an element differed by 0.01 e in the median, and by about 0.3 e at most, in perchlorates, where our DFT code's match a calculation with all the electrons."}, "notes": ["Sites are numbered by element in the order of the structure's list, and are given only where an element's atoms differ by 0.05 e or more.", "A range is over the atoms of one site, which the magnetic order or its distortion makes unlike.", "A Bader charge is not an oxidation state: in a salt it's usually smaller, and in an alloy it also counts how the atoms share the space.", "Our own script averages the atoms' charges, and gives any maximum of the density on a bond between two like atoms of a non-metal or metalloid to those atoms.", "Electrons between the atoms, as in an electride, count as an atom's unless the density has a maximum there.", "The remaining notes are on the crystal's structure and ground state.", "r²SCAN can give a metal moments that are too large, or that the real one lacks, and can choose the wrong order.", "r²SCAN's large moments on Mn made several metals' volumes over 5% too large in our tests."], "caution": "The crystal's structure or ground state is in some doubt; see the notes after the results.", "structure": {"cell": {"a": 3.83}, "sites": [["Mn", "3c", 0, 0.5, 0.5], ["Rh", "1a", 0, 0, 0]], "relaxed_in": "r²SCAN", "starting_structure": "a measured one from the Crystallography Open Database"}, "values": {"mean_charges_e": {"Mn": 0.4, "Rh": -1.2}, "charges_of_unlike_sites_e": {"Mn": {"from": 0.35, "to": 0.43}}, "mean_basin_volumes_Å3": {"Mn": 12.3, "Rh": 19.1}}, "ground_state": {"method": "r²SCAN", "program": "our DFT code", "energy_above_hull_meV_per_atom": 0, "magnetic_order": "ferrimagnetic"}, "notes_on_the_results": {"notes": ["The remaining notes are on the crystal's structure and ground state.", "A non-collinear magnetic order, of which none was calculated, is likely to be lower.", "In its magnetic order, a distortion strains the crystal by up to 2.4%, which is averaged out in the structure that is given."]}, "run_times": {"this_property": ["Our DFT code, r²SCAN single point with Bader charges (4 atoms, 3,718 k-points, spin-polarised): 60 s on 4 vCPUs (AMD EPYC)."]}}